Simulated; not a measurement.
{"formula": "Rb2NaCaCl5", "space_group": "Cmcm", "property": "electric field gradients and quadrupole couplings", "method": {"name": "r²SCAN+rVV10", "program": "dft", "known_error": "In our tests on 74 crystals, 83 quadrupole couplings of various elements lay typically 10% from the measured ones, and within 25% four times in five, though small ones can be far off."}, "notes": ["The gradients are for atoms at rest. Vzz is the tensor's principal value of largest size. A coupling is the size of eQVzz/h, for the isotope's tabulated quadrupole moment Q (Stone, IAEA, INDC(NDS)-0833, 2021). A site's number counts its element's sites in the structure's order.", "The remaining notes are on the crystal's structure and ground state.", "The gap of a halide in r²SCAN+rVV10 is typically 25 to 35% too narrow, by our tests."], "caution": "Some of these results are doubtful; see the notes after them.", "values": {"sites": {"Rb": {"Vzz_1e21_V_per_m2": 2.85, "asymmetry": 0.94, "isotope": "87Rb", "quadrupole_coupling_size_MHz": 9.21, "highest_NQR_line_MHz": 5.23}, "Na": {"Vzz_1e21_V_per_m2": 0.39, "asymmetry": 0.13, "isotope": "23Na", "quadrupole_coupling_size_MHz": 0.976, "highest_NQR_line_MHz": 0.489}, "Ca": {"Vzz_1e21_V_per_m2": 1.77, "asymmetry": 0.58, "isotope": "43Ca", "quadrupole_coupling_size_MHz": 1.75, "highest_NQR_line_MHz": 0.361}, "Cl1": {"Vzz_1e21_V_per_m2": 2.7, "asymmetry": 0.1, "Vzz_axis": "towards a neighbouring Na", "isotope": "35Cl", "quadrupole_coupling_size_MHz": 5.33, "highest_NQR_line_MHz": 2.67}, "Cl2": {"Vzz_1e21_V_per_m2": 3.37, "asymmetry": 0.03, "Vzz_axis": "along b (towards a neighbouring Ca)", "isotope": "35Cl", "quadrupole_coupling_size_MHz": 6.65, "highest_NQR_line_MHz": 3.33}, "Cl3": {"Vzz_1e21_V_per_m2": 3.17, "asymmetry": 0.08, "Vzz_axis": "along b (along its bonds to Ca and Na)", "isotope": "35Cl", "quadrupole_coupling_size_MHz": 6.27, "highest_NQR_line_MHz": 3.14}, "Cl4": {"Vzz_1e21_V_per_m2": 3.45, "asymmetry": 0.97, "Vzz_axis": "along a", "isotope": "35Cl", "quadrupole_coupling_size_MHz": 6.82, "highest_NQR_line_MHz": 3.91}}}, "structure": {"cell": {"a": 4.305, "b": 19.588, "c": 11.991}, "sites": [["Rb", "8f", 0, 0.3808, 0.0326], ["Na", "4c", 0, 0.0091, 0.25], ["Ca", "4c", 0, 0.7257, 0.25], ["Cl", "4a", 0, 0, 0], ["Cl", "4c", 0, 0.5867, 0.25], ["Cl", "4c", 0, 0.8663, 0.25], ["Cl", "8f", 0, 0.2184, 0.106]], "relaxed_in": "r²SCAN+rVV10", "starting_structure": "a calculated one from the Alexandria database"}, "ground_state": {"method": "r²SCAN+rVV10", "program": "dft", "energy_above_hull_meV_per_atom": 33, "magnetic_order": "none"}, "notes_on_the_results": {"notes": ["By Löwdin's projections, Cl2's p orbital along the axis of Vzz holds 1.86 electrons, and the two across it 1.92 each on average; Cl3's p orbital along the axis of Vzz holds 1.87 electrons, and the two across it 1.92 each on average; Cl4's p orbital along the axis of Vzz holds 1.84 electrons, and the two across it 1.90 each on average. These counts move charge from anions to cations, so they compare only between sites with like neighbours, and to about 0.03 electron. In our tests an imbalance of under 0.2 electron followed the gradient poorly.", "Where the asymmetry is near 1, Vzz's sign and axis say little.", "The remaining notes are on the crystal's structure and ground state.", "The crystal's relaxation began in space group Cmc2_1 with 18 atoms in the primitive cell, and ended within 0.03 Å of the higher symmetry of space group Cmcm."]}, "run_times": {"this_property": ["r²SCAN+rVV10 single point with electric field gradients (18 atoms, 80 k-points): 8 s on 16 vCPUs (AMD EPYC).", "r²SCAN+rVV10 single point (18 atoms, 80 k-points): 14 s on 16 vCPUs (AMD EPYC).", "Together these used 5.9 vCPU-minutes."]}}